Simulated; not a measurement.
{"material": "ScSi on β-Ga₂O₃(001)", "family": "contacts to zinc oxide and gallium oxide", "design": {"semiconductor": "beta-Ga2O3", "face": "(001)", "contact": "ScSi"}, "name": "ScSi on β-Ga₂O₃(001)", "semiconductor": "beta-Ga2O3", "semiconductor_face": "(001)", "contact": "ScSi", "contact_structure": "CrB type", "contact_space_group": "Cmcm", "spin": "none, so any magnetic order is left out", "terminating_element": null, "segregated_element": null, "method": "Periodic cells of alternating semiconductor and contact, each with two interfaces and its own orientation of the contact, which takes the strain. The learned potential PET-MAD chose each cell's endings and arrangement. The DFT code then relaxed all but the semiconductor's middle in r²SCAN (PAW, 480 eV). A barrier joins r²SCAN's Fermi level to the bulk's HSE06 band edges through the electrostatic potential in that middle. It and the interface energy are means of the cell's two interfaces. The interface energy is against the bulk semiconductor and the strained contact, whose strain energy is the learned potential's, at the chemical potentials given, which are in the middle of any range that is left free, and against the pure element for any added atoms. That with no reservoir has each cell at the potentials that favour it least, of those that the two crystals allow. A relaxation has settled once its forces are under 0.12 eV/Å and the next step promises under 0.03 eV, or once they are under 0.35 eV/Å and two steps have gained under 0.03 eV.", "check_against_measurements": {"summary": "This method failed its comparison with measurements on such contacts. Against published electron barriers of 28 contacts on ZnO and β-Ga₂O₃, it was 0.57 eV off (root mean square), and 0.28 eV too low on average. The difference between two contacts was 0.75 eV off, which is worse than the 0.25 eV of predicting none, as it makes barriers vary with the metal far more than measured ones do. Compounds and interface energies are unchecked. That comparison came before the search was made to favour stoichiometric faces, and a rerun of most of its cases was still worse than predicting none. The calculated gaps of ZnO and β-Ga₂O₃ are only 2.50 and 4.19 eV, against a measured 3.35 (as quoted in Allen's thesis, University of Canterbury, 2008) and 4.88 (as quoted by Mock et al., Physical Review B 96, 245205, 2017), so hole barriers are probably too low. So these values are this method's, and aren't known to be a real contact's.", "properties": {}}, "notes": ["every interface is clean and at 0 K; the search lets the outer 3 to 4 Å of each crystal mix, which for a reactive metal can take up most or all of the contact, as that may be only 11 Å thick", "the search is short and can miss the lowest arrangement, and the barriers have no image lowering or band bending", "the k-mesh is shifted to leave out the zone's centre, so states at a band's very edge aren't sampled; a negative barrier means that the Fermi level lies in the band, and its size is rough", "in choosing the cells, any more or less O than a stoichiometric face has was priced at whichever end of the semiconductor's range of chemical potentials favours it least"], "caution": "Some of these results are doubtful; see the notes after them.", "electron_barrier_eV": -0.1, "hole_barrier_eV": 4.28, "hse06_band_gap_eV": 4.19, "interface_energy_J_per_m2": -3.07, "interface_energy_with_no_reservoir_J_per_m2": -0.32, "values_are": "means over the cells", "cells_without_a_result": 0, "barrier_standard_error_eV": 0.14, "barrier_standard_error_is": "from the 0.27 eV by which such a contact's cells usually scatter", "chemical_potentials_against_the_elements_eV": {"Ga": -2.61, "O": -1.74, "Sc": -0.89, "Si": -0.89}, "cells": [{"contact_face": "(021)", "contact_strains_percent": [3.7, -2.6], "area_angstrom2": 74.5, "formula": "Ga64O107Sc31Si24", "electron_barrier_eV": -0.09, "hole_barrier_eV": 4.28, "interface_energy_J_per_m2": -2.95, "rough_electron_barriers_at_the_semiconductors_upper_and_lower_faces_from_the_field_in_its_middle_eV": [-0.16, -0.02], "k_mesh": [4, 2, 1], "largest_force_eV_per_angstrom": 0.138, "relaxation_settled": true, "thickest_mixed_layer_angstrom": 1.0, "contact_atoms": 55, "contact_atoms_over_3.6_angstrom_from_the_semiconductors": 28, "structure_from_the_learned_potential": {"lattice_angstrom": [[-1.519, 6.128, 0.0], [-12.153, 0.0, 0.0], [1.108, -2.821, 38.188]], "species": ["Sc", "Sc", "Sc", "Sc", "Sc", "Sc", "Si", "Si", "Si", "Si", "Si", "Si", "Sc", "Sc", "O", "O", "Sc", "Sc", "Sc", "Sc", "O", "O", "O", "O", "O", "O", "O", "O", "Ga", "Ga", "O", "O", "Ga", "Ga", "O", "O", "Ga", "Ga", "Ga", "Ga", "O", "O", "O", "O", "O", "O", "O", "O", "Ga", "Ga", "Ga", "Ga", "O", "O", "O", "O", "Ga", "Ga", "Ga", "Ga", "O", "O", "O", "O", "O", "O", "O", "O", "Ga", "Ga", "Ga", "Ga", "O", "O", "O", "O", "Ga", "Ga", "Ga", "Ga", "O", "O", "O", "O", "O", "O", "O", "O", "Ga", "Ga", "Ga", "Ga", "O", "O", "O", "O", "Ga", "Ga", "Ga", "Ga", "O", "O", "O", "O", "O", "O", "O", "O", "Ga", "Ga", "Ga", "Ga", "O", "O", "O", "O", "Ga", "Ga", "Ga", "Ga", "O", "O", "O", "O", "O", "O", "O", "O", "Ga", "Ga", "Ga", "Ga", "O", "O", "O", "O", "Ga", "Ga", "Ga", "Ga", "O", "O", "O", "O", "O", "O", "O", "O", "Ga", "Ga", "Ga", "Ga", "O", "O", "O", "O", "Ga", "Ga", "Ga", "Ga", "O", "O", "O", "O", "O", "O", "O", "O", "Ga", "Ga", "Ga", "Ga", "O", "O", "O", "Ga", "Ga", "Ga", "O", "Ga", "O", "O", "O", "O", "O", "Sc", "O", "O", "Sc", "O", "Sc", "Sc", "O", "Sc", "Sc", "Sc", "Si", "Si", "Si", "Si", "Si", "Si", "Sc", "Sc", "Sc", "Sc", "Sc", "Sc", "Si", "Si", "Si", "Si", "Si", "Si", "Sc", "Sc", "Sc", "Sc", "Sc", "Sc", "Si", "Si", "Si", "Si", "Si", "Si"], "cartesian_positions_angstrom": [[-10.837, 0.528, -16.15], [-3.689, 4.609, -16.076], [-7.198, 2.572, -15.984], [-1.983, 1.84, -15.963], [-7.024, 5.944, -15.948], [-10.572, 3.868, -15.928], [-13.155, 4.249, -14.909], [-8.164, 0.154, -14.836], [-4.557, 2.115, -14.796], [-5.759, 4.204, -14.407], [-9.443, 2.07, -14.301], [-0.755, 0.083, -14.175], [-3.02, 3.48, -13.038], [-11.882, 2.505, -13.013], [-4.158, 1.698, -12.921], [-10.11, 1.512, -12.799], [-8.682, 4.683, -12.74], [-12.042, 5.634, -12.518], [-6.231, 1.912, -12.449], [-3.062, -0.012, -12.178], [-1.23, 3.707, -11.998], [-10.594, 4.134, -11.973], [-7.504, 3.412, -11.842], [-4.361, 4.126, -11.737], [-6.942, 0.188, -11.5], [-1.607, 0.256, -10.739], [-4.344, 0.058, -10.663], [-10.661, -0.031, -10.612], [-10.539, 3.387, -10.237], [-1.414, 3.353, -10.152], [-5.923, 2.268, -10.125], [-12.033, 2.322, -10.1], [-4.459, 3.44, -10.05], [-7.536, 3.191, -10.012], [-2.963, 2.406, -9.915], [-9.111, 2.253, -9.935], [-5.953, 0.325, -9.718], [-12.234, 0.41, -9.606], [-2.997, 0.522, -9.373], [-9.277, 0.456, -9.366], [-7.592, 4.662, -8.928], [-10.529, 4.696, -8.928], [-1.525, 4.678, -8.86], [-4.537, 4.697, -8.737], [-7.566, 0.627, -8.33], [-4.564, 0.618, -8.12], [-1.474, 0.638, -8.113], [-10.671, 0.602, -8.064], [-9.099, 4.826, -7.466], [-3.039, 4.836, -7.388], [-6.059, 4.87, -7.378], [-12.184, 4.856, -7.381], [-6.09, 2.922, -7.255], [-12.149, 2.946, -7.225], [-9.092, 2.901, -7.225], [-3.04, 2.92, -7.153], [-7.579, 1.897, -6.853], [-4.572, 1.954, -6.798], [-1.508, 1.967, -6.786], [-10.634, 1.987, -6.786], [-1.531, 5.195, -6.269], [-10.613, 5.174, -6.313], [-7.612, 5.198, -6.306], [-4.554, 5.226, -6.254], [-10.633, 1.491, -5.051], [-7.595, 1.473, -5.087], [-4.569, 1.486, -5.051], [-1.509, 1.486, -5.047], [-1.519, 4.751, -4.484], [-10.634, 4.751, -4.484], [-7.596, 4.751, -4.484], [-4.557, 4.751, -4.484], [-12.153, 3.757, -4.196], [-9.115, 3.757, -4.196], [-6.076, 3.757, -4.196], [-3.038, 3.757, -4.196], [-12.153, 1.848, -3.866], [-9.115, 1.848, -3.866], [-6.076, 1.848, -3.866], [-3.038, 1.848, -3.866], [-1.519, 6.085, -3.178], [-10.634, 6.085, -3.178], [-7.596, 6.085, -3.178], [-4.557, 6.085, -3.178], [-10.634, 2.013, -2.462], [-7.596, 2.013, -2.462], [-4.557, 2.013, -2.462], [-1.519, 2.013, -2.462], [-10.634, 0.123, -1.775], [-7.596, 0.123, -1.775], [-4.557, 0.123, -1.775], [-1.519, 0.123, -1.775], [-12.153, 4.341, -1.445], [-9.115, 4.341, -1.445], [-6.076, 4.341, -1.445], [-3.038, 4.341, -1.445], [-10.634, 3.348, -1.156], [-7.596, 3.348, -1.156], [-4.557, 3.348, -1.156], [-1.519, 3.348, -1.156], [-12.153, 0.476, -0.616], [-9.115, 0.476, -0.616], [-6.076, 0.476, -0.616], [-3.038, 0.476, -0.616], [-10.634, 2.88, 0.616], [-7.596, 2.88, 0.616], [-4.557, 2.88, 0.616], [-1.519, 2.88, 0.616], [-12.153, 0.008, 1.156], [-9.115, 0.008, 1.156], [-6.076, 0.008, 1.156], [-3.038, 0.008, 1.156], [-12.153, 5.143, 1.445], [-9.115, 5.143, 1.445], [-6.076, 5.143, 1.445], [-3.038, 5.143, 1.445], [-12.153, 3.233, 1.775], [-9.115, 3.233, 1.775], [-6.076, 3.233, 1.775], [-3.038, 3.233, 1.775], [-12.153, 1.343, 2.462], [-9.115, 1.343, 2.462], [-6.076, 1.343, 2.462], [-3.038, 1.343, 2.462], [-10.634, 3.399, 3.178], [-7.596, 3.399, 3.178], [-4.557, 3.399, 3.178], [-1.519, 3.399, 3.178], [-10.634, 1.509, 3.866], [-7.596, 1.509, 3.866], [-4.557, 1.509, 3.866], [-1.519, 1.509, 3.866], [-12.153, 5.727, 4.196], [-9.115, 5.727, 4.196], [-6.076, 5.727, 4.196], [-3.038, 5.727, 4.196], [-10.634, 4.734, 4.484], [-7.596, 4.734, 4.484], [-4.557, 4.734, 4.484], [-1.519, 4.734, 4.484], [-12.145, 1.884, 5.044], [-9.116, 1.861, 5.093], [-6.085, 1.85, 5.028], [-3.03, 1.868, 5.066], [-10.626, 4.31, 6.331], [-7.631, 4.322, 6.283], [-4.533, 4.248, 6.242], [-1.522, 4.3, 6.286], [-6.071, 1.327, 6.753], [-12.163, 1.378, 6.776], [-9.095, 1.425, 6.862], [-3.034, 1.437, 6.839], [-1.517, 0.411, 7.172], [-4.536, 0.403, 7.167], [-10.628, 0.444, 7.229], [-7.604, 0.426, 7.286], [-6.051, 4.615, 7.33], [-12.176, 4.644, 7.404], [-3.062, 4.61, 7.406], [-9.099, 4.633, 7.48], [-6.105, 2.743, 7.932], [-12.171, 2.732, 8.106], [-3.027, 2.769, 8.18], [-9.075, 2.721, 8.302], [-4.554, 4.812, 8.779], [-7.622, 4.812, 8.868], [-1.435, 4.821, 8.899], [-10.565, 4.716, 9.025], [-10.756, 2.823, 9.41], [-7.275, 2.907, 9.466], [-1.583, 2.961, 9.589], [-4.67, 2.993, 9.693], [-1.588, 1.038, 9.903], [-10.513, 1.018, 9.986], [-4.569, 1.038, 9.983], [-12.14, 0.142, 10.032], [-4.599, 6.131, 10.051], [-7.574, 6.114, 10.161], [-7.588, 1.005, 10.238], [-10.601, 6.049, 10.276], [-12.113, 2.999, 10.78], [-3.03, 3.382, 10.807], [-4.833, 5.398, 11.792], [-1.631, 6.169, 11.898], [-8.195, 2.974, 11.901], [-6.257, 3.792, 11.967], [-7.611, 5.558, 11.974], [-10.487, 5.658, 12.139], [-2.929, 4.588, 12.428], [-5.701, 1.986, 12.638], [-12.5, 2.166, 12.655], [-7.612, 1.249, 12.709], [-1.204, 3.878, 13.12], [-9.072, 4.276, 13.111], [-4.481, 0.486, 13.169], [-12.269, 5.609, 13.257], [-10.17, 1.962, 14.374], [-1.598, 0.081, 14.614], [-6.681, 4.156, 14.632], [-2.848, 1.984, 15.049], [-7.962, 6.049, 15.139], [-11.257, 3.904, 15.157], [-1.821, 4.326, 16.079], [-8.973, 0.222, 16.208], [-5.444, 2.306, 16.205], [-12.268, 1.547, 16.337], [-5.228, 5.679, 16.355], [-8.737, 3.561, 16.395], [-2.723, 1.861, 17.446], [-7.806, 5.919, 17.512], [-11.283, 3.856, 17.531], [-3.947, 3.826, 17.983], [-7.52, 1.76, 18.048], [-12.572, 5.835, 17.991], [-3.015, 6.146, 19.122], [-6.543, 4.095, 19.154], [-10.08, 2.034, 19.155], [-4.803, 1.321, 19.264], [-9.856, 5.383, 19.335], [-1.265, 3.347, 19.268], [-3.841, 3.653, 20.4], [-7.365, 1.572, 20.462], [-12.455, 5.667, 20.402], [-5.098, 5.641, 20.882], [-8.618, 3.561, 20.991], [-12.178, 1.518, 20.92]]}, "structure_relaxed_in_r2scan": {"lattice_angstrom": [[-1.519, 6.128, 0.0], [-12.153, 0.0, 0.0], [1.136, -2.97, 38.16]], "species": ["Sc", "Sc", "Sc", "Sc", "Sc", "Sc", "Si", "Si", "Si", "Si", "Si", "Si", "Sc", "Sc", "O", "O", "Sc", "Sc", "Sc", "Sc", "O", "O", "O", "O", "O", "O", "O", "O", "Ga", "Ga", "O", "O", "Ga", "Ga", "O", "O", "Ga", "Ga", "Ga", "Ga", "O", "O", "O", "O", "O", "O", "O", "O", "Ga", "Ga", "Ga", "Ga", "O", "O", "O", "O", "Ga", "Ga", "Ga", "Ga", "O", "O", "O", "O", "O", "O", "O", "O", "Ga", "Ga", "Ga", "Ga", "O", "O", "O", "O", "Ga", "Ga", "Ga", "Ga", "O", "O", "O", "O", "O", "O", "O", "O", "Ga", "Ga", "Ga", "Ga", "O", "O", "O", "O", "Ga", "Ga", "Ga", "Ga", "O", "O", "O", "O", "O", "O", "O", "O", "Ga", "Ga", "Ga", "Ga", "O", "O", "O", "O", "Ga", "Ga", "Ga", "Ga", "O", "O", "O", "O", "O", "O", "O", "O", "Ga", "Ga", "Ga", "Ga", "O", "O", "O", "O", "Ga", "Ga", "Ga", "Ga", "O", "O", "O", "O", "O", "O", "O", "O", "Ga", "Ga", "Ga", "Ga", "O", "O", "O", "O", "Ga", "Ga", "Ga", "Ga", "O", "O", "O", "O", "O", "O", "O", "O", "Ga", "Ga", "Ga", "Ga", "O", "O", "O", "Ga", "Ga", "Ga", "O", "Ga", "O", "O", "O", "O", "O", "Sc", "O", "O", "Sc", "O", "Sc", "Sc", "O", "Sc", "Sc", "Sc", "Si", "Si", "Si", "Si", "Si", "Si", "Sc", "Sc", "Sc", "Sc", "Sc", "Sc", "Si", "Si", "Si", "Si", "Si", "Si", "Sc", "Sc", "Sc", "Sc", "Sc", "Sc", "Si", "Si", "Si", "Si", "Si", "Si"], "cartesian_positions_angstrom": [[-10.872, 0.597, -16.081], [-3.739, 4.694, -16.013], [-7.203, 2.677, -15.916], [-2.029, 1.924, -15.908], [-7.076, 6.043, -15.897], [-10.612, 3.951, -15.899], [-13.179, 4.297, -14.876], [-8.152, 0.214, -14.744], [-4.573, 2.176, -14.71], [-5.824, 4.314, -14.303], [-9.466, 2.148, -14.255], [-0.787, 0.112, -14.072], [-2.986, 3.524, -12.996], [-11.888, 2.573, -13.043], [-4.306, 1.786, -12.878], [-10.125, 1.569, -12.743], [-8.667, 4.655, -12.782], [-12.007, 5.695, -12.555], [-6.408, 1.865, -12.578], [-3.1, 0.007, -12.263], [-1.215, 3.676, -11.929], [-10.582, 4.153, -11.936], [-7.528, 3.392, -11.802], [-4.266, 4.211, -11.664], [-6.975, 0.169, -11.454], [-1.612, 0.329, -10.709], [-4.323, 0.071, -10.658], [-10.649, -0.005, -10.598], [-10.548, 3.402, -10.236], [-1.42, 3.34, -10.12], [-5.939, 2.276, -10.037], [-12.025, 2.352, -9.944], [-4.482, 3.438, -10.056], [-7.534, 3.202, -9.996], [-2.98, 2.434, -9.813], [-9.117, 2.29, -9.852], [-5.944, 0.329, -9.807], [-12.235, 0.427, -9.647], [-2.99, 0.532, -9.394], [-9.287, 0.475, -9.365], [-7.589, 4.694, -8.905], [-10.551, 4.706, -8.884], [-1.522, 4.694, -8.826], [-4.542, 4.694, -8.708], [-7.601, 0.626, -8.257], [-4.54, 0.624, -8.086], [-1.483, 0.634, -8.072], [-10.648, 0.611, -8.022], [-9.102, 4.866, -7.469], [-3.034, 4.858, -7.399], [-6.056, 4.899, -7.391], [-12.182, 4.872, -7.391], [-6.094, 2.947, -7.168], [-12.155, 2.968, -7.124], [-9.092, 2.944, -7.134], [-3.037, 2.951, -7.056], [-7.588, 1.913, -6.846], [-4.57, 1.966, -6.803], [-1.513, 1.968, -6.782], [-10.631, 2.0, -6.786], [-1.527, 5.214, -6.245], [-10.616, 5.191, -6.279], [-7.608, 5.218, -6.279], [-4.552, 5.24, -6.229], [-10.633, 1.507, -5.024], [-7.595, 1.492, -5.052], [-4.567, 1.504, -5.026], [-1.511, 1.497, -5.016], [-1.519, 4.751, -4.484], [-10.634, 4.751, -4.484], [-7.596, 4.751, -4.484], [-4.557, 4.751, -4.484], [-12.153, 3.757, -4.196], [-9.115, 3.757, -4.196], [-6.076, 3.757, -4.196], [-3.038, 3.757, -4.196], [-12.153, 1.848, -3.866], [-9.115, 1.848, -3.866], [-6.076, 1.848, -3.866], [-3.038, 1.848, -3.866], [-1.519, 6.085, -3.178], [-10.634, 6.085, -3.178], [-7.596, 6.085, -3.178], [-4.557, 6.085, -3.178], [-10.634, 2.013, -2.462], [-7.596, 2.013, -2.462], [-4.557, 2.013, -2.462], [-1.519, 2.013, -2.462], [-10.634, 0.123, -1.775], [-7.596, 0.123, -1.775], [-4.557, 0.123, -1.775], [-1.519, 0.123, -1.775], [-12.153, 4.341, -1.445], [-9.115, 4.341, -1.445], [-6.076, 4.341, -1.445], [-3.038, 4.341, -1.445], [-10.634, 3.348, -1.156], [-7.596, 3.348, -1.156], [-4.557, 3.348, -1.156], [-1.519, 3.348, -1.156], [-12.153, 0.476, -0.616], [-9.115, 0.476, -0.616], [-6.076, 0.476, -0.616], [-3.038, 0.476, -0.616], [-10.634, 2.88, 0.616], [-7.596, 2.88, 0.616], [-4.557, 2.88, 0.616], [-1.519, 2.88, 0.616], [-12.153, 0.008, 1.156], [-9.115, 0.008, 1.156], [-6.076, 0.008, 1.156], [-3.038, 0.008, 1.156], [-12.153, 5.143, 1.445], [-9.115, 5.143, 1.445], [-6.076, 5.143, 1.445], [-3.038, 5.143, 1.445], [-12.153, 3.233, 1.775], [-9.115, 3.233, 1.775], [-6.076, 3.233, 1.775], [-3.038, 3.233, 1.775], [-12.153, 1.343, 2.462], [-9.115, 1.343, 2.462], [-6.076, 1.343, 2.462], [-3.038, 1.343, 2.462], [-10.634, 3.399, 3.178], [-7.596, 3.399, 3.178], [-4.557, 3.399, 3.178], [-1.519, 3.399, 3.178], [-10.634, 1.509, 3.866], [-7.596, 1.509, 3.866], [-4.557, 1.509, 3.866], [-1.519, 1.509, 3.866], [-12.153, 5.727, 4.196], [-9.115, 5.727, 4.196], [-6.076, 5.727, 4.196], [-3.038, 5.727, 4.196], [-10.634, 4.734, 4.484], [-7.596, 4.734, 4.484], [-4.557, 4.734, 4.484], [-1.519, 4.734, 4.484], [-12.149, 1.877, 5.013], [-9.115, 1.855, 5.065], [-6.084, 1.847, 4.999], [-3.035, 1.865, 5.036], [-10.626, 4.303, 6.304], [-7.628, 4.296, 6.262], [-4.544, 4.237, 6.226], [-1.532, 4.286, 6.268], [-6.079, 1.333, 6.744], [-12.165, 1.381, 6.764], [-9.108, 1.425, 6.861], [-3.04, 1.437, 6.83], [-1.526, 0.406, 7.088], [-4.544, 0.394, 7.075], [-10.635, 0.423, 7.144], [-7.611, 0.406, 7.18], [-6.065, 4.608, 7.348], [-12.182, 4.632, 7.408], [-3.064, 4.61, 7.413], [-9.104, 4.619, 7.484], [-6.097, 2.728, 7.936], [-12.169, 2.74, 8.048], [-3.042, 2.77, 8.142], [-9.095, 2.732, 8.262], [-4.592, 4.819, 8.742], [-7.609, 4.791, 8.841], [-1.476, 4.822, 8.867], [-10.59, 4.715, 8.982], [-10.797, 2.819, 9.41], [-7.3, 2.863, 9.482], [-1.602, 2.961, 9.648], [-4.631, 2.965, 9.611], [-1.622, 1.023, 9.802], [-10.534, 0.995, 9.88], [-4.595, 1.03, 9.871], [-12.168, 0.154, 10.042], [-4.621, 6.128, 10.05], [-7.591, 6.116, 10.158], [-7.596, 0.992, 10.02], [-10.612, 6.068, 10.259], [-12.146, 2.959, 10.734], [-3.104, 3.383, 10.746], [-4.88, 5.359, 11.723], [-1.66, 6.178, 11.867], [-8.248, 2.933, 11.771], [-6.333, 3.779, 11.998], [-7.648, 5.526, 11.899], [-10.49, 5.708, 12.084], [-2.961, 4.594, 12.446], [-5.746, 1.954, 12.519], [-12.467, 2.149, 12.81], [-7.678, 1.264, 12.806], [-1.237, 3.866, 12.958], [-9.123, 4.238, 13.094], [-4.532, 0.476, 13.191], [-12.292, 5.562, 13.261], [-10.082, 1.873, 14.39], [-1.575, 0.006, 14.602], [-6.692, 4.102, 14.601], [-2.832, 1.909, 14.999], [-7.965, 5.993, 15.112], [-11.248, 3.82, 15.076], [-1.815, 4.213, 16.116], [-8.949, 0.115, 16.26], [-5.392, 2.214, 16.189], [-12.231, 1.455, 16.314], [-5.191, 5.589, 16.342], [-8.726, 3.489, 16.388], [-2.7, 1.782, 17.447], [-7.761, 5.835, 17.537], [-11.265, 3.749, 17.534], [-3.952, 3.746, 17.967], [-7.504, 1.688, 18.042], [-12.57, 5.739, 17.986], [-3.012, 6.045, 19.133], [-6.525, 4.015, 19.19], [-10.055, 1.927, 19.165], [-4.793, 1.263, 19.254], [-9.858, 5.321, 19.324], [-1.282, 3.291, 19.267], [-3.835, 3.568, 20.442], [-7.343, 1.497, 20.477], [-12.461, 5.599, 20.429], [-5.095, 5.559, 20.916], [-8.606, 3.479, 21.027], [-12.207, 1.456, 20.91]]}}, {"contact_face": "(021)", "contact_strains_percent": [3.7, -2.6], "area_angstrom2": 74.5, "formula": "Ga64O107Sc30Si24", "electron_barrier_eV": -0.06, "hole_barrier_eV": 4.25, "interface_energy_J_per_m2": -2.91, "rough_electron_barriers_at_the_semiconductors_upper_and_lower_faces_from_the_field_in_its_middle_eV": [-0.21, 0.08], "k_mesh": [4, 2, 1], "largest_force_eV_per_angstrom": 0.078, "relaxation_settled": true, "thickest_mixed_layer_angstrom": 0.9, "contact_atoms": 54, "contact_atoms_over_3.6_angstrom_from_the_semiconductors": 27, "structure_from_the_learned_potential": {"lattice_angstrom": [[-1.519, 6.128, 0.0], [-12.153, 0.0, 0.0], [3.363, 3.049, 37.553]], "species": ["Sc", "Sc", "Sc", "Sc", "Sc", "Sc", "Si", "Si", "Si", "Si", "Si", "Si", "Sc", "O", "Sc", "Sc", "Sc", "Sc", "Sc", "O", "O", "O", "O", "O", "O", "O", "O", "O", "Ga", "Ga", "Ga", "O", "Ga", "O", "Ga", "O", "Ga", "Ga", "Ga", "O", "O", "O", "O", "O", "O", "O", "O", "Ga", "Ga", "Ga", "Ga", "O", "O", "O", "O", "Ga", "Ga", "Ga", "Ga", "O", "O", "O", "O", "O", "O", "O", "O", "Ga", "Ga", "Ga", "Ga", "O", "O", "O", "O", "Ga", "Ga", "Ga", "Ga", "O", "O", "O", "O", "O", "O", "O", "O", "Ga", "Ga", "Ga", "Ga", "O", "O", "O", "O", "Ga", "Ga", "Ga", "Ga", "O", "O", "O", "O", "O", "O", "O", "O", "Ga", "Ga", "Ga", "Ga", "O", "O", "O", "O", "Ga", "Ga", "Ga", "Ga", "O", "O", "O", "O", "O", "O", "O", "O", "Ga", "Ga", "Ga", "Ga", "O", "O", "O", "O", "Ga", "Ga", "Ga", "Ga", "O", "O", "O", "O", "O", "O", "O", "O", "Ga", "Ga", "Ga", "Ga", "O", "O", "O", "O", "Ga", "Ga", "Ga", "Ga", "O", "O", "O", "O", "O", "O", "O", "O", "Ga", "Ga", "Ga", "Ga", "O", "O", "O", "Ga", "Ga", "Ga", "Ga", "O", "O", "O", "O", "O", "O", "O", "O", "O", "Sc", "Sc", "Sc", "Sc", "Sc", "O", "Sc", "O", "Si", "Si", "Si", "Si", "Si", "Si", "Sc", "Sc", "Sc", "Sc", "Sc", "Sc", "Si", "Si", "Si", "Si", "Si", "Si", "Sc", "Sc", "Sc", "Sc", "Sc", "Sc", "Si", "Si", "Si", "Si", "Si", "Si"], "cartesian_positions_angstrom": [[-1.401, 5.171, -15.878], [-8.479, 1.018, -15.821], [-5.041, 3.069, -15.742], [-10.228, 3.8, -15.754], [-1.622, 1.776, -15.648], [-6.754, 5.855, -15.64], [-11.096, 1.412, -14.65], [-4.157, 5.585, -14.564], [-7.659, 3.406, -14.556], [-2.853, 3.679, -14.3], [-11.442, 5.603, -14.092], [-6.443, 1.399, -13.904], [-12.429, 3.258, -12.98], [-1.462, 1.645, -12.68], [-9.188, 5.057, -12.619], [-5.903, 4.685, -12.508], [-3.472, 1.801, -12.436], [-1.873, 6.038, -12.338], [-9.439, 1.537, -12.184], [-10.483, 3.421, -11.962], [-4.547, 3.499, -11.769], [-7.646, 4.049, -11.72], [-1.236, 4.237, -11.587], [-4.402, 0.139, -11.024], [-10.742, 0.518, -10.954], [-7.835, 0.144, -10.932], [-2.96, 6.082, -10.62], [-2.989, 2.249, -10.108], [-10.699, 3.3, -10.103], [-7.578, 3.291, -10.05], [-1.548, 3.41, -10.016], [-9.115, 2.296, -10.014], [-4.566, 3.215, -9.958], [-6.114, 2.221, -9.885], [-6.075, 0.34, -9.793], [-12.224, 2.366, -9.784], [-2.987, 0.339, -9.564], [-9.145, 0.405, -9.48], [-12.177, 0.483, -9.436], [-7.602, 4.73, -8.918], [-10.692, 4.682, -8.908], [-4.587, 4.635, -8.828], [-1.505, 4.718, -8.736], [-4.527, 0.606, -8.249], [-7.631, 0.589, -8.188], [-10.625, 0.636, -8.161], [-1.55, 0.61, -8.095], [-6.07, 4.874, -7.411], [-9.108, 4.884, -7.408], [-12.17, 4.841, -7.374], [-3.031, 4.869, -7.354], [-3.05, 2.928, -7.245], [-9.102, 2.947, -7.256], [-6.083, 2.93, -7.214], [-12.158, 2.935, -7.12], [-4.566, 1.914, -6.851], [-7.594, 1.931, -6.835], [-10.621, 1.975, -6.799], [-1.537, 1.953, -6.786], [-1.516, 5.242, -6.248], [-10.632, 5.196, -6.292], [-7.588, 5.216, -6.294], [-4.567, 5.214, -6.273], [-10.622, 1.484, -5.06], [-7.6, 1.487, -5.075], [-4.56, 1.489, -5.083], [-1.528, 1.482, -5.043], [-1.519, 4.751, -4.484], [-10.634, 4.751, -4.484], [-7.596, 4.751, -4.484], [-4.557, 4.751, -4.484], [-12.153, 3.757, -4.196], [-9.115, 3.757, -4.196], [-6.076, 3.757, -4.196], [-3.038, 3.757, -4.196], [-12.153, 1.848, -3.866], [-9.115, 1.848, -3.866], [-6.076, 1.848, -3.866], [-3.038, 1.848, -3.866], [-1.519, 6.085, -3.178], [-10.634, 6.085, -3.178], [-7.596, 6.085, -3.178], [-4.557, 6.085, -3.178], [-10.634, 2.013, -2.462], [-7.596, 2.013, -2.462], [-4.557, 2.013, -2.462], [-1.519, 2.013, -2.462], [-10.634, 0.123, -1.775], [-7.596, 0.123, -1.775], [-4.557, 0.123, -1.775], [-1.519, 0.123, -1.775], [-12.153, 4.341, -1.445], [-9.115, 4.341, -1.445], [-6.076, 4.341, -1.445], [-3.038, 4.341, -1.445], [-10.634, 3.348, -1.156], [-7.596, 3.348, -1.156], [-4.557, 3.348, -1.156], [-1.519, 3.348, -1.156], [-12.153, 0.476, -0.616], [-9.115, 0.476, -0.616], [-6.076, 0.476, -0.616], [-3.038, 0.476, -0.616], [-10.634, 2.88, 0.616], [-7.596, 2.88, 0.616], [-4.557, 2.88, 0.616], [-1.519, 2.88, 0.616], [-12.153, 0.008, 1.156], [-9.115, 0.008, 1.156], [-6.076, 0.008, 1.156], [-3.038, 0.008, 1.156], [-12.153, 5.143, 1.445], [-9.115, 5.143, 1.445], [-6.076, 5.143, 1.445], [-3.038, 5.143, 1.445], [-12.153, 3.233, 1.775], [-9.115, 3.233, 1.775], [-6.076, 3.233, 1.775], [-3.038, 3.233, 1.775], [-12.153, 1.343, 2.462], [-9.115, 1.343, 2.462], [-6.076, 1.343, 2.462], [-3.038, 1.343, 2.462], [-10.634, 3.399, 3.178], [-7.596, 3.399, 3.178], [-4.557, 3.399, 3.178], [-1.519, 3.399, 3.178], [-10.634, 1.509, 3.866], [-7.596, 1.509, 3.866], [-4.557, 1.509, 3.866], [-1.519, 1.509, 3.866], [-12.153, 5.727, 4.196], [-9.115, 5.727, 4.196], [-6.076, 5.727, 4.196], [-3.038, 5.727, 4.196], [-10.634, 4.734, 4.484], [-7.596, 4.734, 4.484], [-4.557, 4.734, 4.484], [-1.519, 4.734, 4.484], [-12.151, 1.885, 5.07], [-9.127, 1.878, 5.067], [-6.066, 1.872, 5.052], [-3.038, 1.872, 5.07], [-10.638, 4.282, 6.308], [-7.596, 4.232, 6.257], [-4.552, 4.285, 6.272], [-1.519, 4.294, 6.301], [-6.059, 1.395, 6.796], [-9.106, 1.405, 6.813], [-3.047, 1.399, 6.814], [-12.15, 1.439, 6.82], [-7.59, 0.409, 7.104], [-1.506, 0.449, 7.203], [-10.64, 0.45, 7.252], [-4.552, 0.411, 7.245], [-3.054, 4.653, 7.384], [-6.08, 4.599, 7.376], [-12.153, 4.651, 7.415], [-9.083, 4.636, 7.401], [-5.999, 2.732, 8.113], [-3.057, 2.747, 8.167], [-9.099, 2.72, 8.21], [-12.155, 2.768, 8.219], [-7.568, 4.734, 8.768], [-4.474, 4.851, 8.824], [-10.556, 4.787, 8.91], [-1.451, 4.786, 8.911], [-10.629, 2.924, 9.438], [-7.491, 2.85, 9.506], [-1.667, 2.953, 9.525], [-4.565, 2.995, 9.579], [-7.41, 0.941, 9.725], [-1.393, 1.134, 9.913], [-10.493, 1.064, 9.992], [-7.453, 6.044, 10.053], [-2.904, 0.055, 10.074], [-12.053, 0.088, 10.082], [-10.448, 6.153, 10.137], [-4.478, 1.058, 10.161], [-6.04, 3.424, 10.644], [-3.097, 3.257, 10.861], [-8.646, 2.749, 11.121], [-11.446, 3.172, 11.145], [-7.772, 5.242, 11.637], [-13.477, 5.519, 11.761], [-4.36, 5.932, 11.882], [-10.652, 6.059, 11.989], [-10.052, 1.886, 12.178], [-7.066, 3.451, 12.401], [-2.962, 4.624, 12.529], [-4.053, 1.412, 12.558], [-11.99, 4.401, 12.648], [-6.029, 1.674, 12.696], [-7.228, 0.066, 13.043], [-1.5, 3.104, 13.108], [-9.75, 3.845, 14.211], [-1.176, 1.908, 14.284], [-6.221, 5.744, 14.392], [-13.485, 6.097, 14.688], [-4.866, 3.877, 14.679], [-8.543, 1.913, 14.779], [-5.892, 1.547, 15.8], [-2.315, 3.66, 15.829], [-10.964, 5.655, 15.872], [-2.545, 0.251, 15.893], [-11.152, 2.325, 15.997], [-7.65, 4.281, 16.009], [-8.612, 2.0, 17.17], [-5.001, 4.028, 17.066], [-1.511, 6.147, 17.078], [-8.859, 6.159, 17.652], [-3.765, 2.072, 17.638], [-12.419, 4.152, 17.666], [-9.843, 3.842, 18.808], [-6.244, 5.874, 18.74], [-1.213, 1.811, 18.796], [-6.474, 2.537, 18.887], [-2.963, 4.598, 18.907], [-10.077, 0.516, 18.957], [-7.454, 0.213, 20.04], [-3.902, 2.256, 20.039], [-12.566, 4.332, 20.074], [-7.69, 4.374, 20.519], [-2.673, 0.277, 20.601], [-11.338, 2.358, 20.619]]}, "structure_relaxed_in_r2scan": {"lattice_angstrom": [[-1.519, 6.128, 0.0], [-12.153, 0.0, 0.0], [3.4, 3.002, 37.612]], "species": ["Sc", "Sc", "Sc", "Sc", "Sc", "Sc", "Si", "Si", "Si", "Si", "Si", "Si", "Sc", "O", "Sc", "Sc", "Sc", "Sc", "Sc", "O", "O", "O", "O", "O", "O", "O", "O", "O", "Ga", "Ga", "Ga", "O", "Ga", "O", "Ga", "O", "Ga", "Ga", "Ga", "O", "O", "O", "O", "O", "O", "O", "O", "Ga", "Ga", "Ga", "Ga", "O", "O", "O", "O", "Ga", "Ga", "Ga", "Ga", "O", "O", "O", "O", "O", "O", "O", "O", "Ga", "Ga", "Ga", "Ga", "O", "O", "O", "O", "Ga", "Ga", "Ga", "Ga", "O", "O", "O", "O", "O", "O", "O", "O", "Ga", "Ga", "Ga", "Ga", "O", "O", "O", "O", "Ga", "Ga", "Ga", "Ga", "O", "O", "O", "O", "O", "O", "O", "O", "Ga", "Ga", "Ga", "Ga", "O", "O", "O", "O", "Ga", "Ga", "Ga", "Ga", "O", "O", "O", "O", "O", "O", "O", "O", "Ga", "Ga", "Ga", "Ga", "O", "O", "O", "O", "Ga", "Ga", "Ga", "Ga", "O", "O", "O", "O", "O", "O", "O", "O", "Ga", "Ga", "Ga", "Ga", "O", "O", "O", "O", "Ga", "Ga", "Ga", "Ga", "O", "O", "O", "O", "O", "O", "O", "O", "Ga", "Ga", "Ga", "Ga", "O", "O", "O", "Ga", "Ga", "Ga", "Ga", "O", "O", "O", "O", "O", "O", "O", "O", "O", "Sc", "Sc", "Sc", "Sc", "Sc", "O", "Sc", "O", "Si", "Si", "Si", "Si", "Si", "Si", "Sc", "Sc", "Sc", "Sc", "Sc", "Sc", "Si", "Si", "Si", "Si", "Si", "Si", "Sc", "Sc", "Sc", "Sc", "Sc", "Sc", "Si", "Si", "Si", "Si", "Si", "Si"], "cartesian_positions_angstrom": [[-1.426, 5.174, -15.904], [-8.539, 1.044, -15.823], [-5.103, 3.105, -15.816], [-10.278, 3.801, -15.805], [-1.66, 1.786, -15.764], [-6.817, 5.901, -15.691], [-11.185, 1.417, -14.626], [-4.202, 5.622, -14.563], [-7.729, 3.456, -14.583], [-2.908, 3.684, -14.321], [-11.49, 5.618, -14.085], [-6.505, 1.502, -13.856], [-12.46, 3.257, -12.988], [-1.496, 1.692, -12.484], [-9.211, 5.033, -12.664], [-5.88, 4.492, -12.645], [-3.483, 1.768, -12.456], [-1.979, 6.023, -12.405], [-9.513, 1.52, -12.223], [-10.494, 3.433, -11.949], [-4.504, 3.472, -11.725], [-7.612, 4.18, -11.643], [-1.228, 4.29, -11.577], [-4.378, 0.153, -11.006], [-10.658, 0.493, -10.808], [-7.809, 0.11, -10.903], [-2.951, 6.051, -10.572], [-2.973, 2.257, -9.996], [-10.676, 3.31, -10.1], [-7.546, 3.304, -10.042], [-1.535, 3.412, -10.047], [-9.082, 2.331, -9.987], [-4.559, 3.189, -9.932], [-6.11, 2.184, -9.839], [-6.067, 0.28, -10.053], [-12.202, 2.381, -9.756], [-2.975, 0.344, -9.562], [-9.144, 0.422, -9.484], [-12.144, 0.477, -9.469], [-7.579, 4.778, -8.906], [-10.675, 4.68, -8.869], [-4.581, 4.622, -8.796], [-1.491, 4.697, -8.711], [-4.438, 0.612, -8.162], [-7.716, 0.605, -8.111], [-10.632, 0.633, -8.102], [-1.512, 0.605, -8.062], [-6.068, 4.916, -7.425], [-9.109, 4.923, -7.427], [-12.164, 4.854, -7.384], [-3.019, 4.881, -7.367], [-3.038, 2.953, -7.134], [-9.104, 2.986, -7.181], [-6.08, 2.953, -7.144], [-12.153, 2.951, -7.046], [-4.558, 1.928, -6.843], [-7.598, 1.951, -6.836], [-10.615, 1.984, -6.8], [-1.526, 1.953, -6.792], [-1.51, 5.252, -6.221], [-10.636, 5.194, -6.26], [-7.589, 5.23, -6.27], [-4.555, 5.213, -6.245], [-10.62, 1.507, -5.03], [-7.599, 1.514, -5.044], [-4.561, 1.508, -5.045], [-1.524, 1.499, -5.016], [-1.519, 4.751, -4.484], [-10.634, 4.751, -4.484], [-7.596, 4.751, -4.484], [-4.557, 4.751, -4.484], [-12.153, 3.757, -4.196], [-9.115, 3.757, -4.196], [-6.076, 3.757, -4.196], [-3.038, 3.757, -4.196], [-12.153, 1.848, -3.866], [-9.115, 1.848, -3.866], [-6.076, 1.848, -3.866], [-3.038, 1.848, -3.866], [-1.519, 6.085, -3.178], [-10.634, 6.085, -3.178], [-7.596, 6.085, -3.178], [-4.557, 6.085, -3.178], [-10.634, 2.013, -2.462], [-7.596, 2.013, -2.462], [-4.557, 2.013, -2.462], [-1.519, 2.013, -2.462], [-10.634, 0.123, -1.775], [-7.596, 0.123, -1.775], [-4.557, 0.123, -1.775], [-1.519, 0.123, -1.775], [-12.153, 4.341, -1.445], [-9.115, 4.341, -1.445], [-6.076, 4.341, -1.445], [-3.038, 4.341, -1.445], [-10.634, 3.348, -1.156], [-7.596, 3.348, -1.156], [-4.557, 3.348, -1.156], [-1.519, 3.348, -1.156], [-12.153, 0.476, -0.616], [-9.115, 0.476, -0.616], [-6.076, 0.476, -0.616], [-3.038, 0.476, -0.616], [-10.634, 2.88, 0.616], [-7.596, 2.88, 0.616], [-4.557, 2.88, 0.616], [-1.519, 2.88, 0.616], [-12.153, 0.008, 1.156], [-9.115, 0.008, 1.156], [-6.076, 0.008, 1.156], [-3.038, 0.008, 1.156], [-12.153, 5.143, 1.445], [-9.115, 5.143, 1.445], [-6.076, 5.143, 1.445], [-3.038, 5.143, 1.445], [-12.153, 3.233, 1.775], [-9.115, 3.233, 1.775], [-6.076, 3.233, 1.775], [-3.038, 3.233, 1.775], [-12.153, 1.343, 2.462], [-9.115, 1.343, 2.462], [-6.076, 1.343, 2.462], [-3.038, 1.343, 2.462], [-10.634, 3.399, 3.178], [-7.596, 3.399, 3.178], [-4.557, 3.399, 3.178], [-1.519, 3.399, 3.178], [-10.634, 1.509, 3.866], [-7.596, 1.509, 3.866], [-4.557, 1.509, 3.866], [-1.519, 1.509, 3.866], [-12.153, 5.727, 4.196], [-9.115, 5.727, 4.196], [-6.076, 5.727, 4.196], [-3.038, 5.727, 4.196], [-10.634, 4.734, 4.484], [-7.596, 4.734, 4.484], [-4.557, 4.734, 4.484], [-1.519, 4.734, 4.484], [-12.146, 1.864, 5.05], [-9.121, 1.862, 5.031], [-6.068, 1.858, 5.02], [-3.035, 1.861, 5.036], [-10.627, 4.281, 6.281], [-7.58, 4.235, 6.231], [-4.537, 4.274, 6.249], [-1.503, 4.273, 6.272], [-6.056, 1.394, 6.792], [-9.103, 1.399, 6.805], [-3.023, 1.416, 6.815], [-12.13, 1.447, 6.844], [-7.583, 0.398, 7.034], [-1.49, 0.434, 7.117], [-10.624, 0.416, 7.165], [-4.534, 0.413, 7.139], [-3.033, 4.638, 7.397], [-6.064, 4.609, 7.388], [-12.136, 4.616, 7.438], [-9.074, 4.627, 7.405], [-6.005, 2.738, 8.072], [-3.033, 2.752, 8.137], [-9.086, 2.732, 8.129], [-12.112, 2.768, 8.208], [-7.566, 4.776, 8.722], [-4.495, 4.863, 8.783], [-10.549, 4.779, 8.906], [-1.464, 4.784, 8.856], [-10.524, 2.938, 9.564], [-7.515, 2.863, 9.48], [-1.624, 2.955, 9.559], [-4.581, 2.995, 9.589], [-7.44, 0.954, 9.694], [-1.43, 1.107, 9.841], [-10.538, 1.022, 9.92], [-7.49, 6.059, 10.074], [-2.946, 0.057, 10.071], [-12.089, 0.074, 10.068], [-10.476, 6.169, 10.132], [-4.506, 1.061, 10.07], [-6.09, 3.456, 10.587], [-3.098, 3.318, 10.78], [-8.886, 2.799, 10.874], [-11.633, 3.109, 11.119], [-7.884, 5.176, 11.578], [-13.518, 5.481, 11.722], [-4.391, 5.938, 11.862], [-10.702, 6.043, 11.959], [-10.121, 1.841, 12.198], [-7.117, 3.434, 12.406], [-3.013, 4.612, 12.531], [-4.109, 1.406, 12.637], [-12.048, 4.358, 12.674], [-6.075, 1.637, 12.481], [-7.252, 0.067, 13.039], [-1.662, 3.013, 13.091], [-9.779, 3.813, 14.137], [-1.202, 1.913, 14.308], [-6.297, 5.711, 14.349], [-13.538, 6.06, 14.646], [-4.925, 3.847, 14.632], [-8.535, 1.905, 14.702], [-5.934, 1.54, 15.88], [-2.379, 3.666, 15.842], [-11.005, 5.646, 15.866], [-2.603, 0.225, 15.918], [-11.158, 2.312, 15.965], [-7.709, 4.272, 16.007], [-8.652, 2.003, 17.176], [-5.049, 3.999, 17.086], [-1.542, 6.131, 17.062], [-8.896, 6.148, 17.652], [-3.79, 2.045, 17.63], [-12.433, 4.13, 17.654], [-9.873, 3.848, 18.814], [-6.28, 5.867, 18.762], [-1.242, 1.812, 18.826], [-6.492, 2.49, 18.914], [-2.989, 4.566, 18.888], [-10.093, 0.493, 18.93], [-7.468, 0.183, 20.053], [-3.937, 2.24, 20.069], [-12.606, 4.332, 20.09], [-7.702, 4.333, 20.534], [-2.682, 0.256, 20.603], [-11.362, 2.36, 20.623]]}}, {"contact_face": "(021)", "contact_strains_percent": [4.8, -3.6], "area_angstrom2": 74.5, "formula": "Ga64O108Sc30Si24", "electron_barrier_eV": -0.09, "hole_barrier_eV": 4.27, "interface_energy_J_per_m2": -3.2, "rough_electron_barriers_at_the_semiconductors_upper_and_lower_faces_from_the_field_in_its_middle_eV": [-0.14, -0.03], "k_mesh": [4, 2, 1], "largest_force_eV_per_angstrom": 0.045, "relaxation_settled": true, "thickest_mixed_layer_angstrom": 1.3, "contact_atoms": 54, "contact_atoms_over_3.6_angstrom_from_the_semiconductors": 30, "structure_from_the_learned_potential": {"lattice_angstrom": [[-1.519, 6.128, 0.0], [-12.153, 0.0, 0.0], [1.858, -0.721, 37.862]], "species": ["Sc", "Sc", "Sc", "Sc", "Sc", "Sc", "Si", "Si", "Si", "Si", "Si", "Si", "Sc", "O", "O", "Sc", "Sc", "Sc", "Sc", "Sc", "O", "O", "O", "O", "O", "O", "O", "O", "O", "O", "Ga", "Ga", "Ga", "Ga", "O", "O", "Ga", "Ga", "Ga", "Ga", "O", "O", "O", "O", "O", "O", "O", "O", "Ga", "Ga", "Ga", "Ga", "O", "O", "O", "O", "Ga", "Ga", "Ga", "Ga", "O", "O", "O", "O", "O", "O", "O", "O", "Ga", "Ga", "Ga", "Ga", "O", "O", "O", "O", "Ga", "Ga", "Ga", "Ga", "O", "O", "O", "O", "O", "O", "O", "O", "Ga", "Ga", "Ga", "Ga", "O", "O", "O", "O", "Ga", "Ga", "Ga", "Ga", "O", "O", "O", "O", "O", "O", "O", "O", "Ga", "Ga", "Ga", "Ga", "O", "O", "O", "O", "Ga", "Ga", "Ga", "Ga", "O", "O", "O", "O", "O", "O", "O", "O", "Ga", "Ga", "Ga", "Ga", "O", "O", "O", "O", "Ga", "Ga", "Ga", "Ga", "O", "O", "O", "O", "O", "O", "O", "O", "Ga", "Ga", "Ga", "Ga", "O", "O", "O", "O", "Ga", "Ga", "Ga", "Ga", "O", "O", "O", "O", "O", "O", "O", "O", "Ga", "Ga", "Ga", "Ga", "Ga", "O", "Ga", "Ga", "O", "Ga", "O", "O", "O", "O", "O", "O", "O", "O", "O", "O", "Sc", "Sc", "Sc", "Sc", "O", "Sc", "Sc", "O", "Si", "Si", "Si", "Si", "Si", "Si", "Sc", "Sc", "Sc", "Sc", "Sc", "Sc", "Si", "Si", "Si", "Si", "Si", "Si", "Sc", "Sc", "Sc", "Sc", "Sc", "Sc", "Si", "Si", "Si", "Si", "Si", "Si"], "cartesian_positions_angstrom": [[-4.821, 1.204, -16.114], [-0.622, 1.255, -16.09], [-4.543, 4.39, -16.072], [-8.788, 1.221, -15.972], [-8.574, 4.58, -15.874], [-12.726, 4.558, -15.893], [-10.737, 2.966, -14.944], [-6.651, 2.894, -14.804], [-2.605, 2.82, -14.789], [-2.762, 0.405, -14.659], [-10.906, 0.735, -14.058], [-6.741, 0.65, -13.993], [-8.924, 2.799, -12.983], [-2.526, 2.778, -13.007], [-3.026, 0.14, -12.981], [-12.522, 2.834, -12.827], [-6.24, 4.936, -12.669], [-2.921, 4.936, -12.456], [-4.209, 1.78, -12.42], [-10.659, 5.751, -12.084], [-10.61, 3.69, -11.96], [-7.654, 3.828, -11.824], [-4.658, 3.801, -11.824], [-1.18, 4.238, -11.629], [-4.618, 0.188, -10.95], [-3.015, 6.064, -10.743], [-7.736, 0.056, -10.715], [-10.457, 0.13, -10.686], [-12.19, 2.24, -10.177], [-3.068, 2.294, -10.176], [-10.662, 3.295, -10.09], [-7.6, 3.306, -10.061], [-1.524, 3.339, -10.046], [-4.603, 3.33, -9.985], [-6.09, 2.272, -9.964], [-9.123, 2.332, -9.934], [-6.121, 0.364, -9.678], [-12.103, 0.332, -9.664], [-3.014, 0.394, -9.596], [-9.107, 0.457, -9.357], [-7.575, 4.7, -8.874], [-4.593, 4.697, -8.829], [-10.657, 4.614, -8.807], [-1.51, 4.66, -8.793], [-4.542, 0.627, -8.23], [-1.527, 0.622, -8.195], [-10.652, 0.611, -8.117], [-7.587, 0.596, -8.114], [-6.082, 4.887, -7.405], [-3.03, 4.886, -7.39], [-9.116, 4.832, -7.393], [-12.157, 4.835, -7.384], [-3.045, 2.931, -7.271], [-12.165, 2.905, -7.227], [-6.073, 2.94, -7.211], [-9.103, 2.914, -7.18], [-4.556, 1.934, -6.845], [-1.536, 1.928, -6.833], [-10.642, 1.949, -6.796], [-7.575, 1.945, -6.793], [-1.521, 5.213, -6.266], [-10.635, 5.195, -6.274], [-7.594, 5.211, -6.283], [-4.557, 5.222, -6.278], [-10.636, 1.486, -5.048], [-7.591, 1.478, -5.046], [-4.556, 1.495, -5.079], [-1.526, 1.498, -5.068], [-1.519, 4.751, -4.484], [-10.634, 4.751, -4.484], [-7.596, 4.751, -4.484], [-4.557, 4.751, -4.484], [-12.153, 3.757, -4.196], [-9.115, 3.757, -4.196], [-6.076, 3.757, -4.196], [-3.038, 3.757, -4.196], [-12.153, 1.848, -3.866], [-9.115, 1.848, -3.866], [-6.076, 1.848, -3.866], [-3.038, 1.848, -3.866], [-1.519, 6.085, -3.178], [-10.634, 6.085, -3.178], [-7.596, 6.085, -3.178], [-4.557, 6.085, -3.178], [-10.634, 2.013, -2.462], [-7.596, 2.013, -2.462], [-4.557, 2.013, -2.462], [-1.519, 2.013, -2.462], [-10.634, 0.123, -1.775], [-7.596, 0.123, -1.775], [-4.557, 0.123, -1.775], [-1.519, 0.123, -1.775], [-12.153, 4.341, -1.445], [-9.115, 4.341, -1.445], [-6.076, 4.341, -1.445], [-3.038, 4.341, -1.445], [-10.634, 3.348, -1.156], [-7.596, 3.348, -1.156], [-4.557, 3.348, -1.156], [-1.519, 3.348, -1.156], [-12.153, 0.476, -0.616], [-9.115, 0.476, -0.616], [-6.076, 0.476, -0.616], [-3.038, 0.476, -0.616], [-10.634, 2.88, 0.616], [-7.596, 2.88, 0.616], [-4.557, 2.88, 0.616], [-1.519, 2.88, 0.616], [-12.153, 0.008, 1.156], [-9.115, 0.008, 1.156], [-6.076, 0.008, 1.156], [-3.038, 0.008, 1.156], [-12.153, 5.143, 1.445], [-9.115, 5.143, 1.445], [-6.076, 5.143, 1.445], [-3.038, 5.143, 1.445], [-12.153, 3.233, 1.775], [-9.115, 3.233, 1.775], [-6.076, 3.233, 1.775], [-3.038, 3.233, 1.775], [-12.153, 1.343, 2.462], [-9.115, 1.343, 2.462], [-6.076, 1.343, 2.462], [-3.038, 1.343, 2.462], [-10.634, 3.399, 3.178], [-7.596, 3.399, 3.178], [-4.557, 3.399, 3.178], [-1.519, 3.399, 3.178], [-10.634, 1.509, 3.866], [-7.596, 1.509, 3.866], [-4.557, 1.509, 3.866], [-1.519, 1.509, 3.866], [-12.153, 5.727, 4.196], [-9.115, 5.727, 4.196], [-6.076, 5.727, 4.196], [-3.038, 5.727, 4.196], [-10.634, 4.734, 4.484], [-7.596, 4.734, 4.484], [-4.557, 4.734, 4.484], [-1.519, 4.734, 4.484], [-12.146, 1.868, 5.069], [-9.109, 1.865, 5.087], [-6.085, 1.87, 5.053], [-3.039, 1.868, 5.043], [-10.629, 4.269, 6.292], [-7.604, 4.288, 6.293], [-4.562, 4.282, 6.263], [-1.51, 4.278, 6.272], [-3.035, 1.397, 6.784], [-6.104, 1.41, 6.799], [-12.133, 1.434, 6.832], [-9.106, 1.435, 6.855], [-4.578, 0.454, 7.208], [-1.504, 0.453, 7.211], [-10.618, 0.438, 7.252], [-7.603, 0.421, 7.262], [-3.034, 4.659, 7.368], [-6.08, 4.655, 7.387], [-12.156, 4.62, 7.398], [-9.11, 4.6, 7.43], [-3.023, 2.75, 8.083], [-6.099, 2.749, 8.129], [-12.154, 2.739, 8.206], [-9.103, 2.732, 8.26], [-4.577, 4.886, 8.731], [-1.49, 4.858, 8.808], [-10.6, 4.76, 8.862], [-7.628, 4.804, 8.904], [-4.552, 2.929, 9.335], [-1.552, 3.005, 9.581], [-10.633, 2.938, 9.641], [-7.538, 2.996, 9.704], [-10.619, 6.13, 10.013], [-4.527, 1.063, 10.067], [-12.158, 0.05, 10.072], [-4.543, 6.126, 10.073], [-10.602, 1.056, 10.108], [-6.066, 0.066, 10.093], [-7.611, 1.078, 10.12], [-1.531, 1.097, 10.134], [-3.14, 3.493, 10.529], [-5.905, 3.331, 10.69], [-12.194, 3.342, 10.782], [-9.086, 3.128, 11.019], [-7.532, 5.616, 11.846], [-10.63, 5.532, 11.84], [-1.59, 5.643, 11.85], [-4.526, 5.676, 11.923], [-4.411, 3.626, 12.056], [-12.301, 4.407, 12.471], [-9.074, 1.395, 12.567], [-8.919, 4.457, 12.657], [-3.011, 2.095, 12.715], [-1.4, 0.7, 12.826], [-4.655, 0.555, 12.895], [-5.496, 2.378, 13.377], [-7.081, 2.692, 13.999], [-10.876, 2.667, 14.119], [-2.782, 2.582, 14.378], [-11.107, 0.346, 14.691], [-7.25, 0.339, 14.754], [-3.049, 0.228, 14.994], [-5.068, 2.001, 15.902], [-2.591, 4.782, 15.876], [-10.726, 4.81, 15.848], [-6.777, 4.833, 15.887], [-0.823, 1.952, 16.012], [-9.064, 2.014, 16.111], [-11.098, 0.4, 17.126], [-3.071, 0.438, 17.266], [-7.129, 0.444, 17.162], [-12.77, 4.19, 17.658], [-4.741, 4.187, 17.657], [-8.784, 4.235, 17.72], [-10.86, 2.629, 18.798], [-2.763, 2.659, 18.782], [-6.836, 2.662, 18.792], [-2.549, 5.923, 18.958], [-6.67, 5.965, 19.006], [-10.676, 5.965, 18.994], [-12.77, 4.371, 20.082], [-4.708, 4.39, 20.078], [-8.74, 4.434, 20.173], [-0.76, 1.984, 20.531], [-4.879, 2.063, 20.645], [-8.863, 2.068, 20.59]]}, "structure_relaxed_in_r2scan": {"lattice_angstrom": [[-1.519, 6.128, 0.0], [-12.153, 0.0, 0.0], [1.868, -0.681, 37.914]], "species": ["Sc", "Sc", "Sc", "Sc", "Sc", "Sc", "Si", "Si", "Si", "Si", "Si", "Si", "Sc", "O", "O", "Sc", "Sc", "Sc", "Sc", "Sc", "O", "O", "O", "O", "O", "O", "O", "O", "O", "O", "Ga", "Ga", "Ga", "Ga", "O", "O", "Ga", "Ga", "Ga", "Ga", "O", "O", "O", "O", "O", "O", "O", "O", "Ga", "Ga", "Ga", "Ga", "O", "O", "O", "O", "Ga", "Ga", "Ga", "Ga", "O", "O", "O", "O", "O", "O", "O", "O", "Ga", "Ga", "Ga", "Ga", "O", "O", "O", "O", "Ga", "Ga", "Ga", "Ga", "O", "O", "O", "O", "O", "O", "O", "O", "Ga", "Ga", "Ga", "Ga", "O", "O", "O", "O", "Ga", "Ga", "Ga", "Ga", "O", "O", "O", "O", "O", "O", "O", "O", "Ga", "Ga", "Ga", "Ga", "O", "O", "O", "O", "Ga", "Ga", "Ga", "Ga", "O", "O", "O", "O", "O", "O", "O", "O", "Ga", "Ga", "Ga", "Ga", "O", "O", "O", "O", "Ga", "Ga", "Ga", "Ga", "O", "O", "O", "O", "O", "O", "O", "O", "Ga", "Ga", "Ga", "Ga", "O", "O", "O", "O", "Ga", "Ga", "Ga", "Ga", "O", "O", "O", "O", "O", "O", "O", "O", "Ga", "Ga", "Ga", "Ga", "Ga", "O", "Ga", "Ga", "O", "Ga", "O", "O", "O", "O", "O", "O", "O", "O", "O", "O", "Sc", "Sc", "Sc", "Sc", "O", "Sc", "Sc", "O", "Si", "Si", "Si", "Si", "Si", "Si", "Sc", "Sc", "Sc", "Sc", "Sc", "Sc", "Si", "Si", "Si", "Si", "Si", "Si", "Sc", "Sc", "Sc", "Sc", "Sc", "Sc", "Si", "Si", "Si", "Si", "Si", "Si"], "cartesian_positions_angstrom": [[-4.809, 1.169, -16.132], [-0.606, 1.218, -16.102], [-4.544, 4.344, -16.077], [-8.769, 1.2, -15.992], [-8.564, 4.517, -15.898], [-12.681, 4.527, -15.933], [-10.699, 2.952, -14.971], [-6.608, 2.888, -14.743], [-2.533, 2.786, -14.873], [-2.774, 0.375, -14.644], [-10.916, 0.73, -14.011], [-6.788, 0.621, -13.943], [-8.901, 2.836, -12.99], [-2.548, 2.902, -13.127], [-3.054, 0.245, -12.944], [-12.53, 2.923, -12.934], [-6.256, 5.002, -12.656], [-2.897, 5.029, -12.47], [-4.339, 1.931, -12.814], [-10.617, 5.786, -12.105], [-10.613, 3.73, -11.931], [-7.657, 3.876, -11.776], [-4.642, 3.837, -11.846], [-1.227, 4.215, -11.596], [-4.616, 0.165, -10.878], [-3.007, 6.089, -10.719], [-7.732, 0.07, -10.661], [-10.443, 0.118, -10.653], [-12.157, 2.251, -10.031], [-3.039, 2.314, -10.038], [-10.652, 3.32, -10.099], [-7.594, 3.321, -10.046], [-1.502, 3.325, -10.031], [-4.582, 3.317, -10.05], [-6.089, 2.295, -9.892], [-9.12, 2.35, -9.883], [-6.112, 0.376, -9.698], [-12.083, 0.334, -9.684], [-3.043, 0.397, -9.654], [-9.104, 0.472, -9.352], [-7.589, 4.704, -8.823], [-4.589, 4.684, -8.84], [-10.647, 4.614, -8.764], [-1.499, 4.668, -8.767], [-4.543, 0.622, -8.176], [-1.539, 0.61, -8.154], [-10.63, 0.61, -8.072], [-7.606, 0.607, -8.068], [-6.078, 4.9, -7.424], [-3.034, 4.9, -7.414], [-9.114, 4.85, -7.401], [-12.159, 4.849, -7.386], [-3.042, 2.953, -7.166], [-12.17, 2.923, -7.126], [-6.074, 2.959, -7.125], [-9.106, 2.936, -7.095], [-4.556, 1.942, -6.844], [-1.539, 1.92, -6.832], [-10.642, 1.957, -6.792], [-7.578, 1.956, -6.786], [-1.525, 5.227, -6.243], [-10.635, 5.202, -6.247], [-7.592, 5.218, -6.256], [-4.558, 5.22, -6.26], [-10.634, 1.5, -5.019], [-7.592, 1.493, -5.017], [-4.557, 1.509, -5.048], [-1.524, 1.505, -5.037], [-1.519, 4.751, -4.484], [-10.634, 4.751, -4.484], [-7.596, 4.751, -4.484], [-4.557, 4.751, -4.484], [-12.153, 3.757, -4.196], [-9.115, 3.757, -4.196], [-6.076, 3.757, -4.196], [-3.038, 3.757, -4.196], [-12.153, 1.848, -3.866], [-9.115, 1.848, -3.866], [-6.076, 1.848, -3.866], [-3.038, 1.848, -3.866], [-1.519, 6.085, -3.178], [-10.634, 6.085, -3.178], [-7.596, 6.085, -3.178], [-4.557, 6.085, -3.178], [-10.634, 2.013, -2.462], [-7.596, 2.013, -2.462], [-4.557, 2.013, -2.462], [-1.519, 2.013, -2.462], [-10.634, 0.123, -1.775], [-7.596, 0.123, -1.775], [-4.557, 0.123, -1.775], [-1.519, 0.123, -1.775], [-12.153, 4.341, -1.445], [-9.115, 4.341, -1.445], [-6.076, 4.341, -1.445], [-3.038, 4.341, -1.445], [-10.634, 3.348, -1.156], [-7.596, 3.348, -1.156], [-4.557, 3.348, -1.156], [-1.519, 3.348, -1.156], [-12.153, 0.476, -0.616], [-9.115, 0.476, -0.616], [-6.076, 0.476, -0.616], [-3.038, 0.476, -0.616], [-10.634, 2.88, 0.616], [-7.596, 2.88, 0.616], [-4.557, 2.88, 0.616], [-1.519, 2.88, 0.616], [-12.153, 0.008, 1.156], [-9.115, 0.008, 1.156], [-6.076, 0.008, 1.156], [-3.038, 0.008, 1.156], [-12.153, 5.143, 1.445], [-9.115, 5.143, 1.445], [-6.076, 5.143, 1.445], [-3.038, 5.143, 1.445], [-12.153, 3.233, 1.775], [-9.115, 3.233, 1.775], [-6.076, 3.233, 1.775], [-3.038, 3.233, 1.775], [-12.153, 1.343, 2.462], [-9.115, 1.343, 2.462], [-6.076, 1.343, 2.462], [-3.038, 1.343, 2.462], [-10.634, 3.399, 3.178], [-7.596, 3.399, 3.178], [-4.557, 3.399, 3.178], [-1.519, 3.399, 3.178], [-10.634, 1.509, 3.866], [-7.596, 1.509, 3.866], [-4.557, 1.509, 3.866], [-1.519, 1.509, 3.866], [-12.153, 5.727, 4.196], [-9.115, 5.727, 4.196], [-6.076, 5.727, 4.196], [-3.038, 5.727, 4.196], [-10.634, 4.734, 4.484], [-7.596, 4.734, 4.484], [-4.557, 4.734, 4.484], [-1.519, 4.734, 4.484], [-12.151, 1.861, 5.034], [-9.112, 1.853, 5.047], [-6.082, 1.86, 5.021], [-3.04, 1.858, 5.014], [-10.638, 4.271, 6.268], [-7.605, 4.278, 6.262], [-4.563, 4.277, 6.241], [-1.512, 4.27, 6.249], [-3.038, 1.393, 6.779], [-6.104, 1.401, 6.79], [-12.142, 1.445, 6.826], [-9.116, 1.433, 6.846], [-4.575, 0.43, 7.114], [-1.506, 0.437, 7.116], [-10.633, 0.427, 7.141], [-7.608, 0.405, 7.153], [-3.034, 4.645, 7.379], [-6.087, 4.637, 7.398], [-12.157, 4.62, 7.42], [-9.118, 4.592, 7.438], [-3.04, 2.746, 8.048], [-6.077, 2.741, 8.083], [-12.172, 2.753, 8.162], [-9.12, 2.752, 8.175], [-4.574, 4.872, 8.715], [-1.515, 4.853, 8.778], [-10.628, 4.8, 8.848], [-7.596, 4.801, 8.842], [-4.556, 2.9, 9.338], [-1.552, 2.989, 9.59], [-10.626, 2.965, 9.667], [-7.544, 2.986, 9.716], [-10.636, 6.149, 10.088], [-4.533, 1.025, 9.984], [-12.161, 0.06, 10.056], [-4.549, 6.099, 10.092], [-10.622, 1.058, 9.969], [-6.082, 0.043, 10.087], [-7.607, 1.058, 9.985], [-1.548, 1.074, 10.024], [-3.145, 3.447, 10.516], [-5.907, 3.281, 10.671], [-12.211, 3.331, 10.757], [-9.088, 3.246, 10.845], [-7.574, 5.587, 11.814], [-10.666, 5.481, 11.847], [-1.583, 5.638, 11.8], [-4.543, 5.605, 11.897], [-4.402, 3.545, 12.088], [-12.361, 4.356, 12.505], [-9.06, 1.06, 13.039], [-8.908, 4.305, 12.639], [-3.006, 2.013, 12.69], [-1.415, 0.592, 12.886], [-4.69, 0.458, 12.938], [-5.478, 2.303, 13.414], [-7.062, 2.687, 14.02], [-10.877, 2.677, 14.164], [-2.694, 2.625, 14.303], [-11.153, 0.328, 14.723], [-7.199, 0.256, 14.788], [-3.05, 0.255, 15.022], [-4.992, 2.031, 15.873], [-2.594, 4.818, 15.872], [-10.713, 4.854, 15.888], [-6.734, 4.836, 15.946], [-0.828, 1.988, 16.033], [-9.024, 2.006, 16.161], [-11.089, 0.417, 17.172], [-3.038, 0.466, 17.3], [-7.067, 0.46, 17.207], [-12.782, 4.202, 17.679], [-4.71, 4.208, 17.674], [-8.757, 4.246, 17.749], [-10.846, 2.676, 18.847], [-2.752, 2.695, 18.829], [-6.799, 2.695, 18.853], [-2.54, 5.92, 19.0], [-6.624, 5.951, 19.034], [-10.647, 5.953, 19.002], [-12.745, 4.408, 20.132], [-4.674, 4.385, 20.137], [-8.705, 4.434, 20.217], [-0.75, 2.023, 20.573], [-4.861, 2.047, 20.679], [-8.848, 2.055, 20.604]]}}, {"contact_face": "(110)", "contact_strains_percent": [2.5, -7.0], "area_angstrom2": 74.5, "formula": "Ga64O107Sc32Si24", "electron_barrier_eV": -0.15, "hole_barrier_eV": 4.34, "interface_energy_J_per_m2": -3.22, "k_mesh": [4, 2, 1], "largest_force_eV_per_angstrom": 0.094, "relaxation_settled": true, "thickest_mixed_layer_angstrom": 0.7, "contact_atoms": 56, "contact_atoms_over_3.6_angstrom_from_the_semiconductors": 26, "structure_from_the_learned_potential": {"lattice_angstrom": [[-1.519, 6.128, 0.0], [-12.153, 0.0, 0.0], [-5.986, 1.811, 37.49]], "species": ["Si", "Si", "Si", "Si", "Si", "Si", "Si", "Si", "Sc", "Sc", "Sc", "O", "Sc", "Sc", "O", "O", "Sc", "Sc", "O", "Sc", "O", "O", "O", "O", "O", "O", "O", "Ga", "Ga", "Ga", "O", "Ga", "O", "O", "Ga", "Ga", "Ga", "Ga", "O", "O", "O", "O", "O", "O", "O", "O", "Ga", "Ga", "Ga", "Ga", "O", "O", "O", "O", "Ga", "Ga", "Ga", "Ga", "O", "O", "O", "O", "O", "O", "O", "O", "Ga", "Ga", "Ga", "Ga", "O", "O", "O", "O", "Ga", "Ga", "Ga", "Ga", "O", "O", "O", "O", "O", "O", "O", "O", "Ga", "Ga", "Ga", "Ga", "O", "O", "O", "O", "Ga", "Ga", "Ga", "Ga", "O", "O", "O", "O", "O", "O", "O", "O", "Ga", "Ga", "Ga", "Ga", "O", "O", "O", "O", "Ga", "Ga", "Ga", "Ga", "O", "O", "O", "O", "O", "O", "O", "O", "Ga", "Ga", "Ga", "Ga", "O", "O", "O", "O", "Ga", "Ga", "Ga", "Ga", "O", "O", "O", "O", "O", "O", "O", "O", "Ga", "Ga", "Ga", "Ga", "O", "O", "O", "O", "Ga", "Ga", "Ga", "Ga", "O", "O", "O", "O", "O", "O", "O", "O", "Ga", "Ga", "Ga", "Ga", "O", "O", "Ga", "O", "Ga", "Ga", "Ga", "O", "O", "O", "O", "O", "O", "O", "O", "O", "Sc", "Sc", "Sc", "O", "Sc", "Sc", "Sc", "Sc", "Sc", "Si", "Si", "Si", "Si", "Si", "Si", "Si", "Si", "Sc", "Sc", "Sc", "Sc", "Sc", "Sc", "Sc", "Sc", "Si", "Si", "Si", "Si", "Si", "Si", "Si", "Si", "Sc", "Sc", "Sc", "Sc", "Sc", "Sc", "Sc", "Sc"], "cartesian_positions_angstrom": [[-12.237, 1.605, -15.512], [-3.562, 3.144, -15.484], [-6.981, 4.564, -15.326], [-10.42, 6.044, -15.192], [-4.706, 5.152, -15.003], [-1.233, 3.633, -14.983], [-6.625, 0.473, -14.866], [-9.992, 2.042, -14.853], [-2.35, 1.266, -13.948], [-9.12, 4.183, -13.575], [-5.476, 2.625, -13.431], [-6.546, 0.762, -13.068], [-12.192, 5.214, -12.932], [-2.993, 4.598, -12.891], [-0.778, 0.362, -12.803], [-3.951, 1.428, -12.764], [-11.767, 2.048, -12.6], [-6.247, 5.714, -12.592], [-7.646, 3.512, -12.161], [-8.363, 1.369, -12.114], [-10.746, 3.915, -12.074], [-10.297, 0.743, -11.951], [-4.753, 4.072, -11.968], [-1.324, 3.866, -11.926], [-7.757, 0.164, -10.642], [-6.308, 5.949, -10.649], [-12.12, 2.21, -10.295], [-7.562, 3.528, -10.239], [-10.638, 3.411, -10.219], [-4.599, 3.379, -10.188], [-9.09, 2.379, -10.155], [-1.513, 3.288, -10.148], [-6.129, 2.354, -10.096], [-3.092, 2.352, -10.08], [-0.711, 0.262, -9.744], [-3.162, 0.365, -9.725], [-6.155, 0.476, -9.488], [-9.047, 0.531, -9.283], [-1.485, 4.703, -8.971], [-10.7, 4.691, -8.928], [-4.608, 4.645, -8.843], [-7.709, 4.68, -8.833], [-4.582, 0.632, -8.198], [-10.558, 0.627, -8.187], [-7.562, 0.638, -8.063], [-1.478, 0.577, -7.975], [-12.175, 4.872, -7.477], [-6.073, 4.862, -7.437], [-3.071, 4.87, -7.344], [-9.108, 4.808, -7.375], [-12.154, 2.932, -7.303], [-9.124, 2.898, -7.235], [-3.028, 2.952, -7.21], [-6.071, 2.934, -7.208], [-4.54, 1.954, -6.838], [-10.662, 1.938, -6.84], [-1.507, 1.988, -6.784], [-7.583, 2.007, -6.759], [-1.494, 5.152, -6.292], [-10.638, 5.159, -6.305], [-7.587, 5.175, -6.283], [-4.596, 5.208, -6.263], [-10.639, 1.5, -5.075], [-7.6, 1.479, -5.038], [-4.56, 1.498, -5.073], [-1.514, 1.501, -5.042], [-1.519, 4.751, -4.484], [-10.634, 4.751, -4.484], [-7.596, 4.751, -4.484], [-4.557, 4.751, -4.484], [-12.153, 3.757, -4.196], [-9.115, 3.757, -4.196], [-6.076, 3.757, -4.196], [-3.038, 3.757, -4.196], [-12.153, 1.848, -3.866], [-9.115, 1.848, -3.866], [-6.076, 1.848, -3.866], [-3.038, 1.848, -3.866], [-1.519, 6.085, -3.178], [-10.634, 6.085, -3.178], [-7.596, 6.085, -3.178], [-4.557, 6.085, -3.178], [-10.634, 2.013, -2.462], [-7.596, 2.013, -2.462], [-4.557, 2.013, -2.462], [-1.519, 2.013, -2.462], [-10.634, 0.123, -1.775], [-7.596, 0.123, -1.775], [-4.557, 0.123, -1.775], [-1.519, 0.123, -1.775], [-12.153, 4.341, -1.445], [-9.115, 4.341, -1.445], [-6.076, 4.341, -1.445], [-3.038, 4.341, -1.445], [-10.634, 3.348, -1.156], [-7.596, 3.348, -1.156], [-4.557, 3.348, -1.156], [-1.519, 3.348, -1.156], [-12.153, 0.476, -0.616], [-9.115, 0.476, -0.616], [-6.076, 0.476, -0.616], [-3.038, 0.476, -0.616], [-10.634, 2.88, 0.616], [-7.596, 2.88, 0.616], [-4.557, 2.88, 0.616], [-1.519, 2.88, 0.616], [-12.153, 0.008, 1.156], [-9.115, 0.008, 1.156], [-6.076, 0.008, 1.156], [-3.038, 0.008, 1.156], [-12.153, 5.143, 1.445], [-9.115, 5.143, 1.445], [-6.076, 5.143, 1.445], [-3.038, 5.143, 1.445], [-12.153, 3.233, 1.775], [-9.115, 3.233, 1.775], [-6.076, 3.233, 1.775], [-3.038, 3.233, 1.775], [-12.153, 1.343, 2.462], [-9.115, 1.343, 2.462], [-6.076, 1.343, 2.462], [-3.038, 1.343, 2.462], [-10.634, 3.399, 3.178], [-7.596, 3.399, 3.178], [-4.557, 3.399, 3.178], [-1.519, 3.399, 3.178], [-10.634, 1.509, 3.866], [-7.596, 1.509, 3.866], [-4.557, 1.509, 3.866], [-1.519, 1.509, 3.866], [-12.153, 5.727, 4.196], [-9.115, 5.727, 4.196], [-6.076, 5.727, 4.196], [-3.038, 5.727, 4.196], [-10.634, 4.734, 4.484], [-7.596, 4.734, 4.484], [-4.557, 4.734, 4.484], [-1.519, 4.734, 4.484], [-12.149, 1.874, 5.05], [-9.107, 1.871, 5.051], [-6.073, 1.872, 5.094], [-3.051, 1.882, 5.063], [-10.621, 4.318, 6.273], [-7.57, 4.301, 6.306], [-4.58, 4.281, 6.324], [-1.536, 4.244, 6.264], [-9.122, 1.326, 6.762], [-12.167, 1.389, 6.792], [-3.041, 1.453, 6.82], [-6.044, 1.446, 6.855], [-1.548, 0.417, 7.134], [-10.649, 0.393, 7.166], [-4.543, 0.46, 7.286], [-7.561, 0.472, 7.272], [-9.112, 4.662, 7.37], [-12.169, 4.611, 7.375], [-3.029, 4.637, 7.406], [-6.064, 4.663, 7.465], [-9.15, 2.693, 8.072], [-12.126, 2.756, 8.076], [-3.089, 2.766, 8.192], [-6.083, 2.719, 8.332], [-10.512, 4.822, 8.803], [-1.554, 4.84, 8.793], [-7.583, 4.721, 8.86], [-4.644, 4.83, 8.998], [-7.735, 2.781, 9.355], [-10.604, 2.905, 9.46], [-1.459, 2.997, 9.524], [-4.483, 2.998, 9.694], [-1.474, 1.083, 9.768], [-10.648, 1.017, 9.944], [-3.051, 0.213, 10.065], [-4.735, 1.042, 10.115], [-12.183, 0.02, 10.135], [-7.732, 5.962, 10.154], [-10.746, 5.993, 10.183], [-7.659, 0.996, 10.214], [-12.024, 3.547, 10.495], [-9.033, 3.187, 10.715], [-2.894, 3.214, 10.8], [-5.312, 3.19, 11.561], [-1.512, 5.313, 11.799], [-3.029, 0.056, 11.918], [-7.53, 5.476, 11.954], [-10.856, 5.941, 12.062], [-5.037, 1.192, 12.325], [-8.772, 1.949, 12.34], [-3.351, 4.484, 12.373], [-0.493, 1.756, 12.438], [-12.21, 3.685, 12.44], [-6.412, 4.013, 13.034], [-9.368, 5.19, 13.353], [-11.42, 0.439, 13.357], [-2.219, 1.601, 13.398], [-6.939, 1.369, 14.398], [-10.388, 2.728, 14.443], [-1.727, 4.004, 14.648], [-5.107, 5.616, 14.73], [-4.588, 1.703, 14.953], [-8.175, 3.326, 14.968], [-11.608, 4.733, 15.077], [-1.271, -0.046, 15.169], [-3.824, 3.811, 16.384], [-12.531, 2.291, 16.274], [-9.136, 0.883, 16.122], [-7.326, 5.519, 16.227], [-6.509, 2.36, 17.087], [-3.043, 0.742, 17.174], [-13.28, 5.319, 17.215], [-9.916, 3.869, 17.118], [-5.627, 4.539, 18.317], [-2.15, 2.946, 18.358], [-10.905, 1.472, 18.288], [-9.052, 6.122, 18.268], [-5.233, 0.524, 18.79], [-3.302, 5.035, 18.855], [-12.046, 3.519, 18.853], [-8.658, 2.058, 18.788], [-4.312, 2.708, 19.993], [-0.917, 1.114, 19.971], [-11.216, 5.799, 19.933], [-7.796, 4.291, 19.952], [-7.005, 1.176, 20.818], [-5.056, 5.735, 20.839], [-1.649, 4.12, 20.962], [-10.462, 2.662, 20.891]]}, "structure_relaxed_in_r2scan": {"lattice_angstrom": [[-1.519, 6.128, 0.0], [-12.153, 0.0, 0.0], [-6.154, 1.853, 37.428]], "species": ["Si", "Si", "Si", "Si", "Si", "Si", "Si", "Si", "Sc", "Sc", "Sc", "O", "Sc", "Sc", "O", "O", "Sc", "Sc", "O", "Sc", "O", "O", "O", "O", "O", "O", "O", "Ga", "Ga", "Ga", "O", "Ga", "O", "O", "Ga", "Ga", "Ga", "Ga", "O", "O", "O", "O", "O", "O", "O", "O", "Ga", "Ga", "Ga", "Ga", "O", "O", "O", "O", "Ga", "Ga", "Ga", "Ga", "O", "O", "O", "O", "O", "O", "O", "O", "Ga", "Ga", "Ga", "Ga", "O", "O", "O", "O", "Ga", "Ga", "Ga", "Ga", "O", "O", "O", "O", "O", "O", "O", "O", "Ga", "Ga", "Ga", "Ga", "O", "O", "O", "O", "Ga", "Ga", "Ga", "Ga", "O", "O", "O", "O", "O", "O", "O", "O", "Ga", "Ga", "Ga", "Ga", "O", "O", "O", "O", "Ga", "Ga", "Ga", "Ga", "O", "O", "O", "O", "O", "O", "O", "O", "Ga", "Ga", "Ga", "Ga", "O", "O", "O", "O", "Ga", "Ga", "Ga", "Ga", "O", "O", "O", "O", "O", "O", "O", "O", "Ga", "Ga", "Ga", "Ga", "O", "O", "O", "O", "Ga", "Ga", "Ga", "Ga", "O", "O", "O", "O", "O", "O", "O", "O", "Ga", "Ga", "Ga", "Ga", "O", "O", "Ga", "O", "Ga", "Ga", "Ga", "O", "O", "O", "O", "O", "O", "O", "O", "O", "Sc", "Sc", "Sc", "O", "Sc", "Sc", "Sc", "Sc", "Sc", "Si", "Si", "Si", "Si", "Si", "Si", "Si", "Si", "Sc", "Sc", "Sc", "Sc", "Sc", "Sc", "Sc", "Sc", "Si", "Si", "Si", "Si", "Si", "Si", "Si", "Si", "Sc", "Sc", "Sc", "Sc", "Sc", "Sc", "Sc", "Sc"], "cartesian_positions_angstrom": [[-12.116, 1.523, -15.457], [-3.46, 3.118, -15.45], [-6.883, 4.523, -15.279], [-10.315, 6.074, -15.113], [-4.613, 5.153, -14.941], [-1.129, 3.59, -14.873], [-6.472, 0.474, -14.84], [-9.87, 2.077, -14.752], [-2.268, 1.264, -13.869], [-9.03, 4.228, -13.448], [-5.349, 2.561, -13.398], [-6.428, 0.586, -13.04], [-12.086, 5.178, -12.907], [-2.891, 4.592, -12.918], [-0.788, 0.399, -12.666], [-3.86, 1.408, -12.673], [-11.633, 2.002, -12.626], [-6.114, 5.676, -12.582], [-7.582, 3.432, -12.069], [-8.333, 1.288, -12.325], [-10.667, 3.873, -11.99], [-10.244, 0.687, -11.813], [-4.652, 4.06, -11.908], [-1.282, 4.027, -11.757], [-7.708, 0.218, -10.648], [-6.203, 5.994, -10.591], [-12.108, 2.225, -10.176], [-7.544, 3.421, -10.2], [-10.616, 3.396, -10.184], [-4.55, 3.388, -10.175], [-9.094, 2.387, -9.99], [-1.48, 3.315, -10.096], [-6.052, 2.362, -9.932], [-3.043, 2.358, -9.937], [-0.667, 0.33, -9.766], [-3.167, 0.419, -9.588], [-6.141, 0.451, -9.55], [-9.045, 0.542, -9.357], [-1.51, 4.723, -8.875], [-10.689, 4.708, -8.895], [-4.562, 4.663, -8.796], [-7.663, 4.666, -8.824], [-4.574, 0.621, -8.123], [-10.529, 0.63, -8.158], [-7.568, 0.626, -8.057], [-1.549, 0.615, -7.983], [-12.166, 4.904, -7.471], [-6.078, 4.86, -7.427], [-3.059, 4.88, -7.372], [-9.105, 4.838, -7.401], [-12.152, 2.952, -7.217], [-9.118, 2.935, -7.141], [-3.036, 2.967, -7.109], [-6.073, 2.948, -7.112], [-4.548, 1.957, -6.819], [-10.648, 1.948, -6.845], [-1.511, 1.997, -6.774], [-7.589, 1.984, -6.776], [-1.5, 5.197, -6.265], [-10.632, 5.175, -6.279], [-7.59, 5.197, -6.261], [-4.583, 5.218, -6.244], [-10.64, 1.512, -5.054], [-7.598, 1.492, -5.02], [-4.558, 1.505, -5.037], [-1.514, 1.512, -5.014], [-1.519, 4.751, -4.484], [-10.634, 4.751, -4.484], [-7.596, 4.751, -4.484], [-4.557, 4.751, -4.484], [-12.153, 3.757, -4.196], [-9.115, 3.757, -4.196], [-6.076, 3.757, -4.196], [-3.038, 3.757, -4.196], [-12.153, 1.848, -3.866], [-9.115, 1.848, -3.866], [-6.076, 1.848, -3.866], [-3.038, 1.848, -3.866], [-1.519, 6.085, -3.178], [-10.634, 6.085, -3.178], [-7.596, 6.085, -3.178], [-4.557, 6.085, -3.178], [-10.634, 2.013, -2.462], [-7.596, 2.013, -2.462], [-4.557, 2.013, -2.462], [-1.519, 2.013, -2.462], [-10.634, 0.123, -1.775], [-7.596, 0.123, -1.775], [-4.557, 0.123, -1.775], [-1.519, 0.123, -1.775], [-12.153, 4.341, -1.445], [-9.115, 4.341, -1.445], [-6.076, 4.341, -1.445], [-3.038, 4.341, -1.445], [-10.634, 3.348, -1.156], [-7.596, 3.348, -1.156], [-4.557, 3.348, -1.156], [-1.519, 3.348, -1.156], [-12.153, 0.476, -0.616], [-9.115, 0.476, -0.616], [-6.076, 0.476, -0.616], [-3.038, 0.476, -0.616], [-10.634, 2.88, 0.616], [-7.596, 2.88, 0.616], [-4.557, 2.88, 0.616], [-1.519, 2.88, 0.616], [-12.153, 0.008, 1.156], [-9.115, 0.008, 1.156], [-6.076, 0.008, 1.156], [-3.038, 0.008, 1.156], [-12.153, 5.143, 1.445], [-9.115, 5.143, 1.445], [-6.076, 5.143, 1.445], [-3.038, 5.143, 1.445], [-12.153, 3.233, 1.775], [-9.115, 3.233, 1.775], [-6.076, 3.233, 1.775], [-3.038, 3.233, 1.775], [-12.153, 1.343, 2.462], [-9.115, 1.343, 2.462], [-6.076, 1.343, 2.462], [-3.038, 1.343, 2.462], [-10.634, 3.399, 3.178], [-7.596, 3.399, 3.178], [-4.557, 3.399, 3.178], [-1.519, 3.399, 3.178], [-10.634, 1.509, 3.866], [-7.596, 1.509, 3.866], [-4.557, 1.509, 3.866], [-1.519, 1.509, 3.866], [-12.153, 5.727, 4.196], [-9.115, 5.727, 4.196], [-6.076, 5.727, 4.196], [-3.038, 5.727, 4.196], [-10.634, 4.734, 4.484], [-7.596, 4.734, 4.484], [-4.557, 4.734, 4.484], [-1.519, 4.734, 4.484], [-12.151, 1.859, 5.02], [-9.111, 1.86, 5.019], [-6.071, 1.852, 5.059], [-3.048, 1.864, 5.036], [-10.621, 4.289, 6.244], [-7.572, 4.282, 6.274], [-4.579, 4.267, 6.294], [-1.536, 4.236, 6.243], [-9.123, 1.342, 6.762], [-12.172, 1.387, 6.792], [-3.04, 1.45, 6.826], [-6.043, 1.443, 6.855], [-1.548, 0.395, 7.056], [-10.649, 0.385, 7.084], [-4.542, 0.433, 7.217], [-7.565, 0.448, 7.169], [-9.112, 4.646, 7.369], [-12.164, 4.606, 7.382], [-3.033, 4.613, 7.42], [-6.063, 4.627, 7.467], [-9.137, 2.696, 8.052], [-12.119, 2.756, 8.045], [-3.084, 2.758, 8.177], [-6.093, 2.723, 8.287], [-10.54, 4.827, 8.755], [-1.55, 4.842, 8.764], [-7.6, 4.727, 8.821], [-4.616, 4.815, 8.963], [-7.729, 2.788, 9.377], [-10.604, 2.904, 9.466], [-1.452, 3.008, 9.553], [-4.497, 2.991, 9.779], [-1.463, 1.092, 9.69], [-10.643, 1.012, 9.879], [-3.041, 0.227, 10.013], [-4.723, 1.022, 10.08], [-12.178, 0.042, 10.113], [-7.707, 5.955, 10.148], [-10.726, 6.012, 10.153], [-7.637, 0.978, 10.12], [-12.021, 3.557, 10.473], [-9.072, 3.162, 10.691], [-2.876, 3.244, 10.81], [-5.305, 3.146, 11.55], [-1.492, 5.352, 11.762], [-2.973, 0.133, 11.853], [-7.52, 5.37, 11.909], [-10.784, 5.941, 12.008], [-4.994, 0.99, 12.411], [-8.792, 1.97, 12.378], [-3.336, 4.587, 12.373], [-0.514, 1.811, 12.382], [-12.187, 3.73, 12.454], [-6.322, 3.85, 13.124], [-9.293, 5.152, 13.28], [-11.486, 0.488, 13.345], [-2.243, 1.714, 13.342], [-6.962, 1.295, 14.412], [-10.43, 2.771, 14.435], [-1.717, 4.087, 14.613], [-5.187, 5.774, 14.623], [-4.673, 1.826, 15.008], [-8.19, 3.301, 14.991], [-11.608, 4.813, 15.064], [-1.338, 0.045, 15.111], [-3.872, 3.942, 16.302], [-12.576, 2.364, 16.245], [-9.164, 0.933, 16.13], [-7.328, 5.539, 16.207], [-6.547, 2.363, 17.114], [-3.119, 0.792, 17.167], [-13.334, 5.365, 17.193], [-9.955, 3.883, 17.134], [-5.664, 4.574, 18.299], [-2.228, 3.017, 18.319], [-10.962, 1.512, 18.266], [-9.083, 6.143, 18.249], [-5.267, 0.54, 18.829], [-3.353, 5.096, 18.871], [-12.103, 3.569, 18.851], [-8.697, 2.075, 18.812], [-4.352, 2.755, 19.982], [-0.97, 1.194, 19.974], [-11.26, 5.845, 19.912], [-7.822, 4.319, 19.957], [-7.065, 1.172, 20.85], [-5.104, 5.744, 20.903], [-1.707, 4.143, 20.971], [-10.543, 2.701, 20.886]]}}], "notes_on_the_results": {"notes": ["in cells 1, 2, 3 and 4 one or more of the contact's atoms have at least four O neighbours, as in their oxide, which the mixed layer's thickness can miss; the barrier is that of this reacted interface", "in cells 1, 2, 3 and 4 the two interfaces together hold much more O than the semiconductor's formula gives, as the search could add and remove atoms; a real contact with less O to draw on could have another barrier", "at electron barriers under 0.31 eV the Fermi level is inside r²SCAN's own conduction band, whose electrons may hold the barrier up", "a negative interface energy may mean that the two crystals gain by reacting, or may come from where a free chemical potential was put in its range. The barrier is that of the arrangements found, and another search could give a different one", "the search could add or remove atoms at the chemical potentials given, as if from a reservoir, and the interface energy includes what that gained; had the two crystals been their only source, with pure elements left over, the same cells would give −0.32 J/m², or less if those elements reacted in turn", "the valence edge is the highest level on the k-mesh, without spin–orbit coupling, so the gap and the hole barrier may be a little over this method's converged values"]}, "run_times": ["structure search with the learned potential PET-MAD, 8 runs (220 to 227 atoms): 946 to 1,297 s each on 16 vCPUs (AMD EPYC).", "r²SCAN relaxation, 4 runs (225 to 227 atoms): 475 to 919 s each on 16 vCPUs (AMD EPYC, Intel Xeon).", "r²SCAN single point (226 atoms): 1,114 s on 16 vCPUs (AMD EPYC).", "r²SCAN single point, 3 runs (225 to 227 atoms): 144 to 265 s each on 16 vCPUs (AMD EPYC)."]}